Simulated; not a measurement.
{"formula": "Mg3PtGa3", "space_group": "C2/m", "property": "optical response and colour of a metal", "method": {"name": "r²SCAN", "program": "dft", "known_error": "In our tests on 21 metals, its reflectance near 633 nm missed the measured one by 4 percentage points in the median, but by 19 to 28 in copper, TiN and AuAl₂, and in an earlier test by 38 in VN."}, "notes": ["The spectrum is that of independent particles, without local fields or spin–orbit coupling. The free electrons' damping isn't calculated, but taken as 0.1 eV. The transitions between bands are smeared by 0.1 eV, and their lifetimes, which would smooth peaks and dips, are left out.", "A reflectance is a flat surface's at normal incidence, and the colour is that of its mirror reflection in daylight. They and ε are means over polarisations. The film is free-standing and has that mean ε, and the sunlight is AM1.5G. The sphere is far smaller than the wavelength, and a value for a range is a mean over photon energy. The dip is the lowest clear local minimum from 390 to 750 nm, and its place is only rough.", "The lowest plasmon is taken as the first energy at which ε₁ rises through zero with an ε₂ under 2, or under 5 if that zero is sharp. The strongest peak of energy loss can lie far higher. Over 8 eV ε₁ often grazes zero, so the plasmon can be many eV wide, and another zero could have counted. Its energy hasn't been tested against measurement."], "values": {"unscreened_plasma_energy_of_free_electrons_eV": 5.15, "least_unscreened_plasma_energy_over_polarisations_eV": 3.76, "polarisation_of_plasmon_and_onset": "in the direction in which the crystal conducts best", "lowest_plasmon_eV": 13.97, "interband_onset_eV": null, "reflectance_percent": {"450 nm": 66, "550 nm": 63, "633 nm": 69, "650 nm": 69}, "permittivity_at_633_nm": {"ε1": -10, "ε2": 25}, "dip_in_reflectance": {"wavelength_nm": 530, "reflectance_percent": 62}, "interband_ε2": {"0.5 eV": 88, "0.75 eV": 62, "1 eV": 44, "1.25 eV": 33, "1.5 eV": 25, "2 eV": 24, "3 eV": 15, "5 eV": 4.7}, "plasmonic_quality_−ε1/ε2_at_633_nm": 0.41, "colour_CIELAB": {"L*": 84, "a*": 4, "b*": 0, "C*": 4}, "sunlight_absorbed_by_an_opaque_piece_percent": 30, "daylight_through_a_10_nm_film_percent": 19, "width_of_hyperbolic_range_eV": 0.0, "absorption_of_a_small_sphere_in_water_um2_per_um3": {"400 to 700 nm": 12, "700 to 1350 nm": 3.4}, "mean_interband_ε2_from_800_to_2500_nm": 47}, "structure": {"cell": {"a": 9.996, "b": 3.472, "c": 15.131, "beta": 105.15}, "sites": [["Mg", "4i", -0.0027, 0, 0.3673], ["Mg", "4i", 0.125, 0, 0.924], ["Mg", "4i", 0.248, 0, 0.2323], ["Pt", "4i", 0.2837, 0, 0.6329], ["Ga", "4i", 0.354, 0, 0.4768], ["Ga", "4i", 0.3958, 0, 0.9264], ["Ga", "4i", 0.4832, 0, 0.78]], "relaxed_in": "r²SCAN", "starting_structure": "a calculated one from the Alexandria database"}, "ground_state": {"method": "r²SCAN", "program": "dft", "energy_above_hull_meV_per_atom": 39, "magnetic_order": "none"}, "notes_on_the_results": {"notes": ["The free electrons' plasma energy is 5.15 eV (6.4 along b, 4.9 along c and 3.8 perpendicular to the bc plane). The plasmon is given for light polarised in the direction in which the crystal conducts best. With the transitions between bands, the lowest plasmon lies at 13.97 eV, where that polarisation's ε₁ rises through zero and ε₂, with the free electrons' part, is 0.64.", "For light polarised in the direction in which the crystal conducts best, the ε₂ of the transitions between bands is already over 1 at 0.3 eV, the lowest energy that is looked at, so no onset is given. A clear window, in which it stays under 1 just above the plasmon, is looked for only where the plasmon lies under 5 eV.", "At 633 nm, by axis, ε is −16 + 14i along b, −12 + 25i along c and −2.5 + 36i perpendicular to the bc plane. Depending on the polarisation, the reflectance runs from 64 to 75%, a contrast of 10 points by the unrounded values.", "The absorption of a small sphere of it in water has no strong, clear peak between 0.5 and 5 eV, but rises to 104 μm² per μm³ by 5 eV. The sphere's plasmon needs ε₁ near −3.5 and a small ε₂.", "From 1.04 eV to 1.89 eV, ε₁ is negative for one polarisation and positive for another. But to count as hyperbolic it has to be larger in size than ε₂ in both, and no such range is 0.05 eV wide. Within that stretch it comes nearest at 1.64 eV, where ε is −24 + 19i along b and 16 + 30i nearly perpendicular to the bc plane."]}, "run_times": {"this_property": ["r²SCAN single point with independent-particle optics (14 atoms, 300 k-points, 175 bands, k·p interpolation between the k-points): 66 s on 16 vCPUs (AMD EPYC)."]}}